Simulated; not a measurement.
{"formula": "LiAlSiO4·H2O", "space_group": "Pna2_1", "property": "lattice thermal conductivity", "of": {"temperature_K": 300}, "method": {"name": "the phonons' Boltzmann equation with three-phonon, four-phonon and isotope scattering, and wave-like tunnelling between branches, on forces from r²SCAN", "program": "The DFT code, phono3py 4.13 and FourPhonon 1.3, with our own scripts for the force constants", "known_error": "In our tests near 300 K, some in PBEsol, crystals that were too anharmonic for this method or had imaginary modes came out at 0.3 to 4 times the measured value."}, "notes": ["An element's sites are numbered in the order in which the structure lists them.", "Wavevectors q are in the reciprocal axes of the conventional cell.", "The remaining notes are on the crystal's structure and ground state.", "The gap in r²SCAN is typically 20 to 30% too narrow, by our tests."], "caution": "Some of these results are doubtful; see the notes after them.", "structure": {"cell": {"a": 10.466, "b": 8.123, "c": 4.961}, "sites": [["Li", "4a", 0.1908, 0.1859, 0], ["Al", "4a", 0.1548, 0.5853, 0.0062], ["H", "4a", 0.0188, 0.9529, 0.6235], ["H", "4a", 0.0254, 0.8307, 0.3738], ["Si", "4a", 0.1441, 0.3752, 0.5073], ["O", "4a", 0.0234, 0.0816, -0.0418], ["O", "4a", 0.0041, 0.6662, 0.0691], ["O", "4a", 0.1725, 0.399, 0.1866], ["O", "4a", 0.1839, 0.5449, 0.6639], ["O", "4a", 0.2306, 0.2247, 0.6223]], "relaxed_in": "r²SCAN", "starting_structure": "a calculated one from the Materials Project"}, "values": {"conductivity_W_per_m_K": null}, "ground_state": {"method": "r²SCAN", "program": "dft", "energy_above_hull_meV_per_atom": 5, "magnetic_order": "none"}, "notes_on_the_results": {"notes": ["The conductivity isn't settled, since at 300 K the calculated widths of its phonons are on average 71.5% of their frequencies, counting none as over 100%, and we trust this perturbation theory only up to 8%. Without four-phonon scattering, whose calculated rates are unsure once they are so high, the mean width would be 8.5%. The fitted force constants give no imaginary phonon.", "The solution itself came to 1.78 W/(m K), as a mean over directions. That and the figures below may be far off, and count as no values. In our tests, crystals that were too anharmonic mostly came out at 0.4 to 0.9 times their measured conductivities, but CuI at 4 times. The force constants were fitted to the forces in 70 randomly displaced supercells, with Born charges found by perturbation theory with r²SCAN.", "By direction, the solution came to 1.40 W/(m K) along a, 1.71 along b and 2.21 along c.", "The heat capacity is 2.30 MJ/(m³ K). In displacements as large as classical thermal motion's, the cubic forces are 15% of the harmonic ones. The strongest bonds set that figure, which says little of a loosely held atom. Over all the modes, most of which carry little heat, the phonons' widths are on average 71.5% of their frequencies, and would be 8.5% without four-phonon scattering. Four-phonon collisions make 82% of the scattering of those that carry the heat.", "Half of the heat is carried by phonons below 66 cm⁻¹, and nine tenths below 582, in a spectrum that reaches 3686 and whose widest gap runs from 1569 to 3541. Half is carried by free paths of over 0.88 nm, in modes that hold 0.53% of the heat capacity. Half is carried by phonons that are faster than 3.3 km/s, and half by those that live longer than 0.32 ps. These medians follow whichever modes still carry the heat, so more scattering can raise them.", "By frequency, in steps of 100 cm⁻¹ from zero, the shares of the heat are 54, 13, 18, 2, 2, 1, 2, 1, 0 and 5%, with 2% above 1000. By branch, counted from the lowest at each wavevector, the first 6 carry 35, 15, 2, 2, 0 and 0%, and the other 114 together 46%.", "These are the 8 modes with the largest shares of the heat on this mesh of 105 wavevectors, each with its number of equivalent wavevectors, its frequency, speed and lifetime, and their joint share: branch 1 at q = (0, 1/5, 1/7), ×4, 47 cm⁻¹, 3.6 km/s, 2.5 ps, 18.0%; branch 1 at q = (0, 0, 1/7), ×2, 33 cm⁻¹, 3.5 km/s, 1.1 ps, 4.3%; branch 2 at q = (1/3, 0, 0), ×2, 43 cm⁻¹, 3.5 km/s, 0.77 ps, 3.8%; branch 2 at q = (0, 1/5, 0), ×2, 39 cm⁻¹, 4.6 km/s, 0.64 ps, 3.6%; branch 2 at q = (0, 0, 1/7), ×2, 43 cm⁻¹, 4.3 km/s, 0.52 ps, 3.2%; branch 1 at q = (1/3, 0, 0), ×2, 37 cm⁻¹, 3.3 km/s, 0.62 ps, 2.6%; branch 1 at q = (0, 1/5, 0), ×2, 35 cm⁻¹, 4.1 km/s, 0.56 ps, 2.5%; branch 2 at q = (0, 1/5, 1/7), ×4, 49 cm⁻¹, 3.7 km/s, 0.32 ps, 2.3%. The modes nearest Γ also stand for the longer waves that the mesh misses, so their shares, and those of the lowest frequencies, depend on the mesh. The four-phonon rates are sampled at random, so the lifetime and share of a mode that is scattered mostly that way can be far off.", "It would be 67% higher without four-phonon scattering, the same with one isotope of each element, and the same by relaxation times, which treat every collision as resisting the flow. Tunnelling between modes gives 94% of it, or 1.7 W/(m K), which is left out of the shares of the heat above. In grains of 100 nm, whose walls scatter every phonon, it is 1.77 W/(m K), or 99% as much. That includes 1.7 W/(m K) of tunnelling, which was calculated again with the walls' scattering added to the modes' widths. Of the heat in those grains, tunnelling aside, half is carried below 70 cm⁻¹ and nine tenths below 600, and the lowest three branches carry 51%. With tunnelling, the conductivity within such a grain is 1.40 W/(m K) along a, 1.71 along b and 2.21 along c. Tunnelling isn't calculated again for the mean values without four-phonon scattering and with one isotope of each element, but is held at 1.7 W/(m K).", "By the fitted force constants, the lowest optical mode at Γ is 54 cm⁻¹, with 64% of its kinetic energy on O (28% on O5 and 12% on O4), 16% on Si and 13% on Al; and the lowest mode of the waves that double the cell, at q = (1/2, 0, 0), is 53 cm⁻¹, moving the atoms mostly along c, with 60% of its kinetic energy on O (21% on O1 and 11% on O5), 16% on Si and 16% on Al. A mode can be low because its atoms are heavy, so these shares needn't show which atom is held most loosely.", "At 300 K its phonons are strongly damped. Heat then also shifts their frequencies, which is left out, and can change the value by a third or more. The widths and the four-phonon share may be too high, and the conductivity too low, since the crystal has stiff bonds, with phonons up to 3686 cm⁻¹, and where such bonds swing, as in a molecular ion, this method can overstate four-phonon scattering. Hydrogen's zero-point motion is large, and its effect on the force constants is left out. In our test, r²SCAN gave LiH 1.5 times its measured conductivity, and NaH 3 times a pressed pellet's.", "A separate calculation of its harmonic spectrum, by frozen waves, found no imaginary mode at its own wavevectors."]}, "run_times": {"this_property": ["Drawing of randomly displaced supercells: 6 s on 4 vCPUs (AMD EPYC).", "r²SCAN single point, 74 runs: from 8 s (120 atoms, 3 k-points) to 36 s (200 atoms, 4 k-points) on 16 vCPUs (AMD EPYC), summing to 19 min.", "r²SCAN DFPT permittivity and Born charges with their ground state (40 atoms, 24 k-points, further k-points of its own for the field's response): 23 s on 16 vCPUs (AMD EPYC).", "phono3py and FourPhonon, phonon Boltzmann transport with three-phonon scattering and randomly sampled four-phonon processes, after a fit of force constants to given forces (40 atoms, 105 three-phonon q-points): 20 min on 16 vCPUs (AMD EPYC).", "Together these used 11 vCPU-hours."]}}